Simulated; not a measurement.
{"formula": "Sr2FeSbO6", "space_group": "I4/m", "property": "magnetocrystalline anisotropy and orbital moments", "method": {"name": "r²SCAN with spin–orbit coupling, in the projected form, by second variation", "program": "dft", "known_error": "On insulators with first-row d³ or high-spin d⁵ ions in our tests, it missed the measured anisotropy by up to 0.35 meV per magnetic atom. On eight of those in the DFT code, second variation missed by up to 0.13 meV, which was half of that crystal's measured value, and gave the wrong sign for one with a tiny anisotropy. r²SCAN has no unique form for spins that can tilt. On 60 random magnets with small cells, in the DFT code but with older PAW data and coarser k-meshes, the spin–orbit part in its multicollinear form, which we trust less, differed from the projected form's by a median of 21%, and had the other sign for 6. In the projected form, second variation came within 10% of self-consistent runs for 56 of the 58 of those that had both."}, "notes": ["These values belong to the calculated collinear order, which may well not be the real one, and another order would have others.", "The anisotropy is for 0 K, and includes the dipolar energy. We haven't tested the orbital moments against measurements.", "An element's sites are numbered as they come in the structure.", "The remaining notes are on the crystal's structure and ground state.", "In our tests on oxides, the gap in r²SCAN with a U missed measured ones by 0.5 eV on average, and was about as often too wide as too narrow.", "r²SCAN+U can choose the wrong magnetic order, or give one to a crystal that really has none."], "caution": "Some of these results are doubtful; see the notes after them.", "values": {"anisotropy_constant_MJ_per_m3": -0.2, "anisotropy_energy_meV_per_magnetic_atom": -0.16, "easy_plane_at_right_angles_to": "c", "direction_is_clear_of_the_known_error": false, "orbital_moments_μB": {"spins along c": {"Fe": 0.015}, "spins along a": {"Fe": 0.015}}}, "structure": {"cell": {"a": 5.582, "c": 8.003}, "sites": [["Sr", "4d", 0, 0.5, 0.25], ["Fe", "2a", 0, 0, 0], ["Sb", "2b", 0, 0, 0.5], ["O", "4e", 0, 0, 0.2524], ["O", "8h", 0.2152, 0.2891, 0]], "relaxed_in": "r²SCAN+U (U = 2.5 eV on Fe)", "starting_structure": "a calculated one from the Open Quantum Materials Database"}, "ground_state": {"method": "r²SCAN+U", "program": "dft", "energy_above_hull_meV_per_atom": 0, "magnetic_order": "antiferromagnetic"}, "notes_on_the_results": {"notes": ["In the calculated order, spins are parallel out to 5.58 Å, and opposed in all of the Fe–Fe pairs at 5.62 Å and in none at 7.89 Å. The real crystal's pattern can be another.", "Spin–orbit coupling is added to the collinear state by second variation. In r²SCAN the spin moments within atomic spheres are Fe ±3.92, O1 ±0.07, O2 ±0.09 μB. This calculation leaves out the U, so its moments and gap differ from the ground state's. Without spin–orbit coupling, and on a rough k-mesh, the gap is about 1.7 eV.", "The spins come out lying in the plane at right angles to c. Along c they cost 0.157 meV per magnetic atom more, so K = −0.202 MJ/m³, to within about 0.001 from the k-points and their smearing. In our tests on insulators semilocal functionals have missed by as much as this K, so which direction is easiest is in some doubt.", "In meV per magnetic atom, the energy along a less that along c is made of −0.118 from spin–orbit coupling in second variation and −0.040 from the dipolar fields between the atoms (without a sample's shape). Half the change in each element's spin–orbit energy is Sr +0.000, Fe −0.062, Sb −0.058, O +0.001. That splits what two elements cause together equally between them, and would add up to the first part if second order were exact.", "Orbital moments are means over a site's atoms, projected on orthogonalised (Löwdin) atomic orbitals, in second variation, and positive where parallel to the atom's spin.", "The dipolar part is summed over the spin density of the run without spin–orbit coupling. It leaves out each atom's field on itself, taking an atom to be all the points that lie nearest to it. With touching spheres as the atoms, it would be −0.039 meV per magnetic atom, in place of −0.040.", "In its projected form, r²SCAN sees the spin density only along the direction that is being tested, so a tilt of the spins away from that direction has no exchange field.", "The finest k-mesh has 256 points, with a smearing of 0.05 eV. The directions are compared by their free energies at that smearing. The PAW data and the cutoff, of 594 eV, are the defaults of the DFT code."]}, "run_times": {"this_property": ["r²SCAN single point (20 atoms, 32 k-points, spin-polarised): 17 s on 4 vCPUs (Intel Xeon).", "NumPy and SciPy, dipolar sum over the spin density: 13 s on 4 vCPUs (Intel Xeon).", "r²SCAN single point with force-theorem magnetic anisotropy, continued from the converged state, 2 runs (20 atoms, 32 k-points, spin-polarised): 92 s and 3.8 min (256-point k-mesh for the non-self-consistent bands) on 4 vCPUs (Intel Xeon).", "Together these used 23 vCPU-minutes."]}}